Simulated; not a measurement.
{"film": "amorphous In–Zn oxide (In:Zn = 5:1)", "defect": "one H in an oxygen vacancy", "series": "Single H atoms in oxygen vacancies in amorphous In–Zn oxide (In:Zn = 5:1), from site to site", "method": "Plane-wave PAW DFT in our DFT code, at the one k-point (¼, ¼, ¼) and at the film's own fixed lattice. r²SCAN found the structures, with the middle of a smooth cutoff at 330 eV in the searches and then at 540 eV. HSE06, DD-PBE0 and HISS are single points at those structures, at 510 eV. DD-PBE0 has 1/ε∞ = 0.244 of exact exchange, by the film's calculated ε∞, and HISS is a double range-separated hybrid. An even number of electrons was relaxed without spin, and then tested for a lower magnetic state in r²SCAN, but in the hybrids only at saddles with a narrow gap. \"HSE06, relaxed\" is no single point, but has each structure converged again in HSE06. At each charge DFT relaxed starting structures about the site, and for a full shell that stayed there a learned potential proposed more. The lowest form at the site was taken, which needn't be the lowest in the cell. Where hops were searched, it then settled, step by step, into any lower minimum that it reaches with its electrons kept, either over less than 0.2 eV or, if that minimum is no hop away, by a way no higher than its lowest hop. Values are for the settled form unless they say otherwise. Only forms with the H on metal were searched, and a hydroxyl beside trapped electrons may lie lower. Further electrons count as the defect's if a metal within 4.2 Å of the H has a good share of them, so their trap may be a new bond beside it. Some starts at −1 moved metals or an O by 1 to 3 Å to make room for one, and how fast such a form arises is unknown. The learned potential followed up only the first round of those starts, and only where that gave a new or lower form. A formation energy has the Fermi level at the conduction edge, counts O from ½O₂ and H from ½H₂ at rest, and has Kumagai and Oba's correction for a charge's images. A level (q/q′) is the Fermi level at which those charges tie. Levels are counted from the same method's conduction edge in the perfect cell, with its atoms at rest, so a negative one is in the gap and a positive one in the band. That edge is at Γ, from a 2×2×2 mesh. Electrons that spread over more than a quarter of the atoms are the band's, and give no value. Atoms' shares and charges, lengths and harmonic wavenumbers are r²SCAN's. A free energy adds the ideal gas and three modes for each atom that comes or goes, and no other change in the film's vibrations or edges. To see whether the glass itself had relaxed, each full shell's form was undone, with any missing O put back in the best of up to 25 holes. A form one hop away wasn't, and may include such a gain. It's the end of one of the lowest few hops, and others may end lower. In, Ga and Zn count as bonded to O within 2.65, 2.35 and 2.5 Å, and to H within 2.45, 2.2 and 2.25. A bond to O is broken or made if it passes that by 0.15 Å on both sides. Coordinates are in Å from the O, the vacant site, the H or the middle of two H.", "film's_making": "The film is modelled by 7 cubic, periodic and stoichiometric cells of 174 atoms, with no surface and no hydrogen of their own. A learned potential cooled each from a melt, at 30 K/ps from 1,900 to 700 K, at no pressure. Most compositions were cooled more slowly, but those like this one then tend to crystallise. 1 more of this film's cells was dropped for beginning to crystallise. r²SCAN relaxed the cells to zero pressure, though a cube keeps a shear stress of about 1 GPa, and aged them: it put a vacancy (neutral, and +2) or a proton at each O, or a hydride beside each metal atom, relaxed, undid that and relaxed again, and kept any form that was over 0.04 eV lower with no O–O or metal–metal bond. A wider search can still find lower ones. A sputtered or ALD film isn't made so, and its structure may differ.", "known_errors": "At 34 sites r²SCAN's search was repeated with twice the effort and another seed. Of their 60 forms, 49 kept their energy within 0.05 eV. Seven came out lower, by up to 0.4 eV (about 30% of r²SCAN's gap), and four higher, by up to 0.75. Forms in five compositions were relaxed again in cells eight times as large, in r²SCAN at the lower cutoff and with no new search. Some bare vacancies then gave their electrons to the band, and fell by 0.4 to 1.5 eV (30% of r²SCAN's gap or more), so the small cell can hold forms that a film wouldn't. They were all three neutral ones whose filled level lay within 0.3 eV of the conduction edge, three of 13 from there to 0.7, and seven of nine at +1 within 0.6, but none of 13 deeper forms. With electrons kept at the defect, 39 levels moved by 0.05 eV (root mean square; 4% of that gap), and 81 formation energies by 0.06, but 20 others, in which more than five atoms move over 0.5 Å, by 0.18 (15%). At the same structures, 16 r²SCAN levels differed in VASP by 0.04 eV, and 40 formation energies by 0.07 (root mean squares; 3 and 5% of the gap). From each method's conduction edge, 29 levels lay on average 0.57 eV higher in r²SCAN than in the RPA with G₀W₀'s edge, and 0.40 higher in HSE06 (19 and 14% of G₀W₀'s gap). DD-PBE0's and HISS's differed from the RPA's by 2 and 5% of it (root mean squares), though their gaps are 17% wider. Those tests were made before starts that rearrange the film were added at −1. With about twice the starts, that form's energy then stayed within 0.05 eV at 11 of 16 sites, fell at two, by up to 0.7 eV (about half of r²SCAN's gap), and rose at three, by up to 0.5. In cells eight times as large, 20 forms with two electrons trapped beside one H were relaxed again too. Five of the nine whose filled level lay over r²SCAN's conduction edge or within 0.3 eV of it gave them to the band, but none of 11 deeper ones. With their electrons kept, their levels moved by 0.05 eV (root mean square; 3% of r²SCAN's gap). ", "lab_check": "We found no measured thermodynamic level or formation energy of this defect in an amorphous film, so those and their trends with composition are unchecked. In crystalline ZnO, r²SCAN makes H on an O site a shallow donor, as is observed. Five of hydrogen's harmonic wavenumbers in crystalline ZnO and In₂O₃ were 5.3% from measured ones in r²SCAN (root mean square, with the stretches' anharmonicity taken out), which just misses our bar of 5%. This defect's two were 8% low and 5% high. HSE06's gap of amorphous InGaZnO₄ is 21% under measured ones, and DD-PBE0's and HISS's are 8 to 9% over.", "cell": {"atoms": "In60 Zn12 O102", "side_Å": 13.31, "film's_density_g/cm³": 6.63}, "site": "cell 2, site 136 (In4), an O that was chosen at random, apart from its cell's others", "that_O_in_the_perfect_film": {"its_metals_(and_how_many_O_each_has)": "In at 2.07 Å (5 O), In at 2.18 Å (6 O), In at 2.22 Å (5 O), In at 2.28 Å (6 O)", "Bader_charge_e": -1.29, "electron's_potential_energy_over_the_mean_at_O_eV": -0.44, "atoms_within_3.5_Å_xyz": "O 0.00 0.00 0.00; In -1.40 0.42 1.46; In -1.06 0.22 -1.89; In 1.92 0.88 0.69; In 1.02 -1.67 -1.17; O 2.68 -0.65 -0.40; O 0.93 -0.12 -2.74; O -1.42 2.52 0.61; O -1.37 -1.94 -1.90; O 1.74 2.44 -0.98; O -1.59 -1.63 2.20; O 1.11 -2.99 0.57; O 2.29 -0.38 2.48; O -0.71 2.32 -2.47; O -2.97 1.06 -1.47; O 1.55 2.52 1.85"}, "cell's_gap_eV": {"r²SCAN": 0.89, "HSE06": 1.91, "DD-PBE0": 2.54, "HISS": 2.81, "HSE06, relaxed": 1.98}, "calculated_static_permittivity_in_the_correction": 15.4, "charges": [{"charge": "+1", "starting_structures": "28", "hydrogen_is": "H on metal", "hydrogen": [{"nearest_O_Å": 2.882, "its_metals": "In at 1.84 Å (4 O), In at 2.03 Å (5 O)", "Bader_charge_e": -0.43}], "from_the_chosen_site_Å": 0.31, "film's_change": {"furthest_move": "In by 0.84 Å", "move_over_0.5_Å": "2 In and 2 O", "bonds_made": "2 In–O"}, "atoms_within_3.5_Å_xyz": "H 0.00 0.00 0.00; In -1.08 0.50 1.41; In -0.67 0.04 -1.91; O -1.12 2.58 0.63; O 1.34 -0.24 -2.61; O -1.21 -1.56 2.23; O 3.02 -0.52 -0.12; In 2.09 -1.81 -1.40; In 2.72 1.11 0.99; O -2.58 1.01 -1.40; O -1.21 -2.04 -2.05; O -0.34 2.21 -2.34; O 1.52 -2.90 0.46; O 2.09 2.48 -0.85; O -3.17 0.20 1.15", "H's_wavenumbers_cm⁻¹": [1409, 827, 582], "formation_energy_eV": {"r²SCAN": 2.66, "HSE06": 2.62, "DD-PBE0": 2.91, "HISS": 3.23, "HSE06, relaxed": 2.68}, "of_which_the_images'_correction_in_r²SCAN_eV": 0.09, "a_lower_form_one_hop_away": {"hop": "from H on metal to a hydroxyl", "barrier_in_r²SCAN_eV": 1.07, "formation_energy_eV": {"r²SCAN": 2.11, "HSE06": 1.99, "DD-PBE0": 2.28, "HISS": 2.7, "HSE06, relaxed": 2.04}}, "to_add_for_a_free_energy_eV": {"for its H, against 0.05 bar of H₂": {"100 °C": 0.29}, "note": "Those two gases can't be in equilibrium together. In H₂, water sets a far lower potential for O, which wasn't calculated."}}, {"charge": "0", "starting_structures": "3, of which 3 gave electrons to the conduction band", "no_form": "r²SCAN found none here, and the hybrids weren't tried."}, {"charge": "−1", "starting_structures": "58, of which 54 gave electrons to the conduction band and 2 trapped their charge elsewhere in the film", "hydrogen_is": "H on metal", "hydrogen": [{"nearest_O_Å": 2.792, "its_metals": "In at 1.75 Å (4 O), In at 2.21 Å (4 O)", "Bader_charge_e": -0.42}], "trapped_electrons": {"of_the_highest_filled_level": "In with 4 O has 15% (and gains 0.48 e), In with 4 O has 15% (and gains 0.53 e)", "closest_of_those_metals": "In–In at 2.77 Å, against 3.44 in the perfect film"}, "from_the_chosen_site_Å": 0.84, "film's_change": {"furthest_move": "In by 1.01 Å", "move_over_0.5_Å": "3 In and 4 O", "bonds_broken": "3 In–O and 1 Zn–O", "bonds_made": "3 In–O and 1 Zn–O"}, "atoms_within_3.5_Å_xyz": "H 0.00 0.00 0.00; In -0.60 0.40 -1.60; In -0.74 0.96 1.85; O -1.22 -1.67 -1.88; In 2.37 -1.00 -1.10; In 1.97 1.35 1.45; O 1.48 0.48 -2.38; O 1.89 -2.07 0.67; O -2.42 1.51 -1.08; O -1.11 -1.10 2.70; O -2.86 0.74 1.51; O 3.30 0.61 0.06; O -0.98 3.15 0.99", "H's_wavenumbers_cm⁻¹": [1626, 554, 504], "trapped_electrons'_Kohn–Sham_level_eV": {"r²SCAN": 0.28, "HSE06": -0.14, "DD-PBE0": -0.73, "HISS": -0.56, "HSE06, relaxed": -0.47}, "formation_energy_eV": {"r²SCAN": 4.62, "HSE06": 4.09, "DD-PBE0": 3.84, "HISS": 3.96, "HSE06, relaxed": 4.03}, "of_which_the_images'_correction_in_r²SCAN_eV": 0.1, "to_add_for_a_free_energy_eV": {"note": "Those two gases can't be in equilibrium together. In H₂, water sets a far lower potential for O, which wasn't calculated."}}], "level_(+1/−1)_from_the_conduction_edge_eV": {"r²SCAN": 0.98, "HSE06": 0.74, "DD-PBE0": 0.47, "HISS": 0.37, "HSE06, relaxed": 0.68}, "that_level_with_the_lower_forms_one_hop_away_eV": {"r²SCAN": 1.25, "HSE06": 1.05, "DD-PBE0": 0.78, "HISS": 0.63, "HSE06, relaxed": 1.0}, "stable_charge_at_the_conduction_edge,_before_any_hop": {"r²SCAN": "+1", "HSE06": "+1", "DD-PBE0": "+1", "HISS": "+1", "HSE06, relaxed": "+1"}, "those_methods_agree_on_it": true, "formation_energy_of_this_site's_vacancy_with_no_H,_before_any_settling_elsewhere,_by_charge_eV": {"+2": {"r²SCAN": 2.55, "HSE06": 2.66, "DD-PBE0": 3.24, "HISS": 3.83, "HSE06, relaxed": 2.74}, "0": {"r²SCAN": 3.16, "HSE06": 3.05, "DD-PBE0": 3.07, "HISS": 3.74}}, "energy_of_filling_it_from_H₂,_for_each_H,_with_electrons_at_the_conduction_edge_eV": {"from charge 0 to +1": {"r²SCAN": -0.5, "HSE06": -0.43, "DD-PBE0": -0.16, "HISS": -0.51}, "from charge +2 to +1": {"r²SCAN": 0.1, "HSE06": -0.04, "DD-PBE0": -0.33, "HISS": -0.61, "HSE06, relaxed": -0.07}}, "notes": ["At charge −1, in r²SCAN and HSE06, the highest filled level lies over the conduction edge or within 0.3 eV of it, so in a larger cell the band may take its electrons."], "note_on_the_runs": "A run of rough relaxations has up to four, with the time of all and the steps of the longest.", "run_times": ["rough r²SCAN relaxations of a search, in our DFT code, 19 runs (174 atoms): 39 to 493 s each on 8 vCPUs (AMD EPYC, Intel Xeon).", "relaxations with a learned potential, and not DFT (174 atoms): 5 s on one shared H100.", "rough r²SCAN relaxations of a search, in our DFT code, 23 runs (174 atoms): 95 to 3,648 s each on 4 vCPUs (AMD EPYC, Intel Xeon).", "r²SCAN relaxation and single point, in our DFT code, 5 runs (174 atoms): 211 to 361 s each on 8 vCPUs (AMD EPYC, Intel Xeon).", "single points in HSE06, DD-PBE0, HISS, with the search for lower states, in our DFT code, 2 runs (174 atoms): 40 to 64 s each on one H100.", "HSE06 relaxation and single point, in our DFT code, 2 runs (174 atoms): 25 to 26 s each on one H100.", "r²SCAN force constants by finite differences, in our DFT code, 3 runs (174 atoms): 207 to 529 s each on 8 vCPUs (AMD EPYC, Intel Xeon).", "the molecule O₂ in each method, in our DFT code (2 atoms): 76 s on one H200.", "the molecule H₂ in each method, in our DFT code (2 atoms): 63 s on one H200.", "single points in HSE06, DD-PBE0, HISS, with the search for lower states, in our DFT code (174 atoms): 1,539 s on 16 vCPUs (Intel Xeon).", "HSE06 relaxation and single point, in our DFT code (174 atoms): 1,966 s on 16 vCPUs (Intel Xeon).", "single points in r²SCAN, HSE06, DD-PBE0, HISS, with the search for lower states, in our DFT code (174 atoms): 3,506 s on 32 vCPUs (AMD EPYC).", "single points in HSE06, with the search for lower states, in our DFT code (174 atoms): 49 s on one H100."]}